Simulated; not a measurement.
{"formula": "Sm", "space_group": "R-3m", "property": "sound speeds, the Debye temperature, and rough estimates of the thermal conductivity", "method": {"name": "Christoffel's equation for sound, starting from the crystal as relaxed in r²SCAN+D3", "program": "dft", "run_in": "r²SCAN+D3", "by_quantity": ["Debye temperature, longitudinal speed of sound, transverse speed of sound: r²SCAN+D3, from the elastic constants"], "in_general": "The elastic constants, from strained cells in the ground state's own method, give the speeds and the Debye temperature. Cahill's model gives the conductivity of a glass, and Slack's formula a rough one for the crystal, with no scattering calculated and the anharmonicity guessed from Poisson's ratio. In our test on 51 measured crystals, with r²SCAN's elastic constants, Slack's was typically off by a factor of 2.6, either way. The ground state's own program gives the stresses. Our own scripts fit the elastic constants to them, and apply the published formulas.", "caveats": ["Our PAW files hold the 4f electrons of Sm in the core, as those of a trivalent ion, so its 4f moments and levels are left out unless a method treats that shell by name."]}, "structure": {"cell": {"a": 3.649, "c": 26.221}, "sites": [["Sm", "3a", 0, 0, 0], ["Sm", "6c", 0, 0, 0.2225]], "relaxed_in": "r²SCAN+D3", "starting_structure": "a measured one from the Crystallography Open Database"}, "values": {"longitudinal_sound_speed_of_a_polycrystal_in_km/s": 2.93, "shear_sound_speed_of_a_polycrystal_in_km/s": 1.74, "Debye_mean_of_the_sound_speeds_in_km/s": 1.92, "highest_sound_speed_in_any_direction_in_km/s": 3.13, "lowest_sound_speed_in_any_direction_in_km/s": 1.52, "acoustic_impedance_of_a_polycrystal_in_MRayl": 21.8, "Debye_temperature_from_the_elastic_constants_in_K": 177, "least_lattice_thermal_conductivity_at_300_K_by_Cahill's_model_in_W/(m_K)": 0.34, "lattice_thermal_conductivity_at_300_K_by_Slack's_formula_in_W/(m_K)": null}, "notes_on_the_results": {"notes": ["Sound, from the elastic constants by the DFT code's r²SCAN+D3: in a polycrystal 2.93 km/s lengthwise and 1.74 in shear, from a bulk modulus of 33.9 GPa, a shear modulus of 22.5 GPa and a density of 7.43 g/cm³. Its acoustic impedance is 21.8 MRayl.", "The three waves' speeds in km/s are 3.02, 1.85 and 1.52 along a; 3.13, 1.62 and 1.62 along c. Over all directions they range from 1.52 to 3.13.", "Debye temperature: 177 K, from a mean speed of 1.92 km/s, which is over the single crystal's directions and weights the slowest waves most.", "Cahill's model gives 0.34 W/(m K) at 300 K for the conductivity that its lattice would have as a glass, which is roughly the least that it could have.", "In r²SCAN+D3 it is a metal, whose electrons carry and scatter heat, so Slack's estimate is left out."]}, "run_times": {"this_calculation": ["r²SCAN+D3 relaxation in a fixed cell for the elastic constants, 10 runs (3 atoms, 20×20×20 k-mesh, spin-polarised): from 3.4 min (3 steps) to 13 min (2 steps) on 16 vCPUs, summing to 78 min."]}}